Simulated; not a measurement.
{"step": "cyclo[C(CHCH)CHCHCHCHCH]* → cyclo[C(CCH)CHCHCHCHCH]* + H*", "face": "Mo(110)", "about": "Part of a network of reactions for the thermal atomic layer deposition of Mo on itself. The slab was cut from the crystal at rev-vdW-DF2's lattice (a = 3.149 Å), and is 6.7 Å thick, with its lowest 50% of atoms held. In rev-vdW-DF2's tests of this slab with Cl, CO and an adatom, a finer k-mesh than the energies' moved an energy of adsorption by up to 0.03 eV (1.5%), a wider cell (where the site was the same) by 0.02 eV (0.8%), and more held layers by 0.02 eV (0.9%), where the percentages are of those energies' mean size. ", "method": "Plane-wave PAW DFT in our DFT code. rev-vdW-DF2 made the structures and vibrations, from starts that learned potentials proposed, and r²SCAN+rVV10, optB88-vdW and RPBE are single points on those structures. optB88-vdW is close kin to rev-vdW-DF2, so their agreement shows little, and RPBE has no dispersion, so it binds large fragments too weakly. A star marks what is adsorbed. Each fragment is alone in its cell on a clean face, where a film that grows is crowded and rough. Energies are electronic, with no zero-point energy unless they say so. The slab is Mo64, with its lowest 32 atoms held, in a cell of 1.12 nm² by 22.5 Å, with a dipole correction. Its k-mesh is 2×2 shifted for structures and 3×3 for energies, which are extrapolated from a Gaussian smearing of 0.2 eV. Each energy had a search for lower electronic states. rev-vdW-DF2's also tested for a magnet, and the other methods have spin only where it found one. Wavenumbers are with the slab held still, so by the reduced mass the stretch of a bond to one of its atoms is too low, by up to about half where that atom is much the lighter. Reactants and products are each at their lowest found, and apart, from runs that aren't among those timed here. Atoms count as bonded within 1.22 times the sum of their covalent radii plus 0.1 Å, and hollows of different stacking aren't told apart.", "search": "The learned potential PET-MAD began 18 scans and 40 guesses with the bonds half made, and refined the lowest, which it also tried at 24 other places. Another learned potential climbed from 32 copies of the lowest tops. DFT tried 3 of the lowest paths, and a lower one may exist. Moves between sites and conformers are taken to be faster than the step. One calculator jumped between all these structures, which is the likely cause of any warning on its trajectory's energy.", "known_errors": ["Against 15 barriers of small molecules on Ru, Rh, Ir and NiAl, derived from measurements (three are those of functionals that match molecular beams, one of them RPBE), the mean absolute error was 0.41 eV (46% of the mean size) in rev-vdW-DF2, 0.50 (55%) in r²SCAN+rVV10, 0.35 (39%) in optB88-vdW and 0.16 (18%) in RPBE. On average rev-vdW-DF2 put the 7 from the gas 0.56 eV (77%) too low, the 5 splittings on the surface 0.29 eV (31%) too low and the 3 recombinations 0.28 eV (22%) too high. In rev-vdW-DF2, 29 differences between them of over 0.2 eV (0.87 on average) were 58% off, and 86% had the right sign. So rev-vdW-DF2 missed our pass mark (0.2 eV and 25%, with differences under 50% off and 85% right in sign). RPBE met it. Trends between faces are barely tested. No measured case had a halogen, a precursor or a large ligand, or was on Mo or a silicide.", "A random 162 steps were searched again on PET-MAD alone, about three times as hard and from another seed. In rev-vdW-DF2 its top was over 0.1 eV lower (about 14% of a typical barrier) in 24, and that much higher in 11. Only 10 of the lower ones were converged saddles that lead to the products, and those were at most 0.5 eV lower.", "As a test of the program alone, VASP made r²SCAN+rVV10 single points on the same structures for 1099 steps of smaller fragments without spin. Its barriers differed from our DFT code's by a mean 0.004 eV (0.6% of their mean size), and by at most 0.03."], "outcome": "The top is a saddle that was converged on DFT's forces, with a negative curvature along its mode. DFT relaxations from its two sides gave the structures before and after it. Those could stop at 0.05 eV/Å, so either may be a shelf and no true minimum.", "top_above_the_reactants_eV": {"rev-vdW-DF2": 0.48, "r²SCAN+rVV10": 0.46, "optB88-vdW": 0.56, "RPBE": 0.51, "range": "0.10 eV, 20% of their mean size (0.10 eV without RPBE)"}, "reaction_energy_eV": {"rev-vdW-DF2": -0.64, "r²SCAN+rVV10": -0.74, "optB88-vdW": -0.57, "RPBE": -0.62, "range": "0.17 eV, 26% of their mean size (0.17 eV without RPBE)", "signs": "agree"}, "rates": {"about": "By transition-state theory, at kT/h over the highest in free energy of the top and the two sides, with no tunnelling, diffusion or count of equivalent paths. Where two fragments meet, a constant is per site, and is to be multiplied by both coverages. The adsorbate's atoms vibrate harmonically on a rigid slab, with imaginary modes and those under 50 cm⁻¹ raised to that, which understates the entropy of what is loosely bound.", "°C": [200, 300, 400], "forward": {"rev-vdW-DF2_zero_point_change_to_the_top_eV": -0.14, "rev-vdW-DF2_prefactor_over_the_top_at_300_°C_per_s": "9.7e+12", "log10_rate_constant_per_s": {"rev-vdW-DF2": [9.3, 10.0, 10.5], "r²SCAN+rVV10": [9.4, 10.1, 10.6], "optB88-vdW": [8.5, 9.3, 9.9], "RPBE": [8.9, 9.7, 10.2], "range": [0.9, 0.8, 0.7], "range_without_RPBE": [0.9, 0.8, 0.7]}}, "backward": {"rev-vdW-DF2_zero_point_change_to_the_top_eV": -0.01, "rev-vdW-DF2_prefactor_over_the_top_at_300_°C_per_s": "9.1e+12", "log10_rate_constant_per_s": {"rev-vdW-DF2": [1.2, 3.3, 4.7], "r²SCAN+rVV10": [0.2, 2.5, 4.1], "optB88-vdW": [1.1, 3.2, 4.7], "RPBE": [0.9, 3.1, 4.6], "range": [1.0, 0.8, 0.6], "range_without_RPBE": [1.0, 0.8, 0.6]}}}, "in_rev-vdW-DF2": {"apart": {"cyclo[C(CHCH)CHCHCHCHCH]*": "C to 3 Mo; C to 2 Mo (×3); C to 1 Mo (×4)", "cyclo[C(CCH)CHCHCHCHCH]*": "C to 3 Mo (×3); C to 1 Mo (×3); C to 2 Mo (×2)", "H*": "H to 3 Mo"}, "along_the_path": {"before": {"eV_against_the_top_on_the_structures_mesh": -0.2, "parting_C3–H4_Å": 1.14, "bonded": "C to 3 Mo; C to 2 Mo (×4); C to 1 Mo (×3)"}, "top": {"eV_against_the_top_on_the_structures_mesh": 0.0, "parting_C3–H4_Å": 1.48, "bonded": "C to 3 Mo (×2); H to 1 Mo; C to 1 Mo (×4); C to 2 Mo (×2)"}, "after": {"eV_against_the_top_on_the_structures_mesh": -1.17, "parting_C3–H4_Å": 3.22, "bonded": "C to 3 Mo (×3); H to 3 Mo; C to 1 Mo (×3); C to 2 Mo (×2)"}}, "at_the_top": {"bonds_to_the_slab_Å": {"C1–Mo(s)": [2.2, 2.33, 2.39], "C3–Mo(s)": [2.15, 2.22, 2.69], "H4–Mo(s)": [1.8], "C5–Mo(s)": [2.18], "C6–Mo(s)": [2.48], "C8–Mo(s)": [2.23], "C10–Mo(s)": [2.56, 2.6], "C12–Mo(s)": [2.23], "C14–Mo(s)": [2.58, 2.64]}, "own_bonds_Å": {"C1–C3": 1.45, "C3–C5": 1.47, "C5–C6": 1.47, "C6–C8": 1.43, "C8–C10": 1.46, "C10–C12": 1.46, "C5–C14": 1.46, "C12–C14": 1.44}, "bader_charge_e": -1.94, "bader_charges_e": {"C1": -0.59, "C3": -0.4, "C5": -0.11, "C6": -0.19, "C8": -0.17, "C10": -0.24, "C12": -0.18, "C14": -0.15}, "work_function_eV": {"clean": 4.84, "with_it": 4.12}, "d_band_centre_of_the_bonded_atoms_when_clean_eV": -0.21, "largest_move_of_a_slab_atom_Å": 0.15, "wavenumbers_cm-1": "821i 103 171 187 238 255 284 304 441 452 493 504 539 549 574 624 666 675 693 720 785 813 829 835 894 946 969 1005 1018 1075 1089 1214 1266 1278 1320 1332 1344 1385 1698 2889 2949 2952 2995 3074 3075", "structure_Å": "C1 0.00 0.00 1.65; H2 -0.42 0.34 2.61; C3 0.78 -1.22 1.65; H4 -0.08 -2.42 1.68; C5 2.01 -1.86 2.13; C6 2.05 -3.34 2.12; H7 1.14 -3.85 2.46; C8 3.28 -4.05 2.27; H9 3.29 -5.02 2.77; C10 4.54 -3.32 2.09; H11 5.45 -3.86 2.41; C12 4.54 -1.88 2.33; H13 5.38 -1.41 2.86; C14 3.30 -1.17 2.20; H15 3.27 -0.11 2.48; Mo(s) -0.67 -1.71 0.13; Mo(s) -1.50 0.86 0.09; Mo(s) 1.21 0.89 0.04; Mo(s) 2.14 -1.68 -0.04; Mo(s) 3.03 -4.30 0.06; Mo(s) 5.81 -4.28 0.04; Mo(s) 4.85 -1.69 0.14"}}, "run_times": ["a search for a fragment's poses with the learned potential PET-MAD (79 atoms): 285 s on 16 vCPUs (AMD EPYC).", "a search for a step's saddles with the learned potential PET-MAD (79 atoms): 311 s on 16 vCPUs (AMD EPYC).", "rev-vdW-DF2 search for a saddle and its ends in our DFT code, with the learned potential PET-MAD choosing the steps, 2 runs (79 atoms): 318 to 552 s each on 16 vCPUs (AMD EPYC).", "rev-vdW-DF2 relaxation of a slab in our DFT code (64 atoms): 29 s on 16 vCPUs (AMD EPYC).", "rev-vdW-DF2 single point on a slab in our DFT code, with a search for lower electronic states, 3 runs (64 to 79 atoms): 19 to 264 s each on 16 vCPUs (AMD EPYC).", "r²SCAN+rVV10 single point on a slab in our DFT code, with a search for lower electronic states, 2 runs (64 to 79 atoms): 116 to 123 s each on 16 vCPUs (AMD EPYC).", "optB88-vdW single point on a slab in our DFT code, with a search for lower electronic states, 2 runs (64 to 79 atoms): 37 to 42 s each on 16 vCPUs (AMD EPYC).", "RPBE single point on a slab in our DFT code, with a search for lower electronic states, 2 runs (64 to 79 atoms): 32 to 48 s each on 16 vCPUs (AMD EPYC).", "searches for saddles and their ends with a learned potential, and not DFT (79 atoms): 13 s on one shared H100.", "rev-vdW-DF2 force constants of an adsorbate by finite differences in our DFT code, 3 runs (79 atoms): 374 to 380 s each on 16 vCPUs (AMD EPYC)."]}